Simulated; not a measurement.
{"formula": "CoSnAs", "space_group": "Pmn2_1", "property": "orbital make-up of the electronic states", "method": {"name": "r²SCAN, with Löwdin's projections of the states", "program": "our DFT code", "known_error": "In our tests on 61 crystals, our DFT code and VASP agreed within 0.05 eV on a centre and 1 point on a share nine times in ten, but another choice of orbitals often changes a share by 10 to 60% of itself, and typically moves a centre by 0.1 eV, or by 0.3 for an early metal's d and 0.7 for a metal's p."}, "notes": ["Our DFT code projects the states on free atoms' orbitals, made orthogonal by Löwdin's method, and our own script averages over energy, so counts and shares are approximate.", "A shell's centre is the mean energy of the middle 80% of its filled states, over all its element's atoms, and its marks are the means around their 10% and 90% points. Its count includes its share of the bonds, so a formally empty shell has one too.", "Energies are from the Fermi level, and states are counted down to −12 eV, or −17 for Sn 5s, Sn 5p, As 4s and As 4p. A shell may have gaps between its marks, so its centre is a mean and needn't be a level. Weight in a distant band can pull a mark far out, and the centre too.", "Densities of states are of both spins, and are converged to about 5%, except beside narrow peaks and in dips. Those at the Fermi level are averaged over about 0.1 eV, so beside a steep edge they take in its tail.", "The rest of the states lies in shells that aren't named, such as most elements' outer s, or in no orbital, as between the atoms. Most metals' empty p shells aren't projected on, so their neighbours' counts and shares take in part of that weight.", "These states are calculated without spin–orbit coupling, which would split Sn 5p.", "The remaining notes are on the crystal's structure and ground state.", "r²SCAN puts the magnetic metals Cr, Fe and Co too low in energy beside many of their compounds, so one that has been made can seem unstable, most of all where that element is among its competing phases. r²SCAN puts grey tin, the reference for Sn, about 0.1 eV per atom too far below white tin, the metal (against the real difference in Mehl et al., arXiv:2010.07168). So a metal's formation energy can be about 0.1 eV too high for each Sn atom, as our fit to measured intermetallics also finds, with a wide scatter. That changes its energy above the hull only where elemental Sn is a competing phase.", "r²SCAN can give a metal moments that are too large, or that the real one lacks, and can choose the wrong order."], "caution": "The crystal's structure or ground state is in some doubt; see the notes after the results.", "values": {"filled_shells": {"Co 3d": {"electrons_per_atom": 7.9, "centre_eV": -1.77, "lower_mark_eV": -3.6, "upper_mark_eV": -0.7}, "Sn 5s": {"electrons_per_atom": 1.5, "centre_eV": -6.88, "lower_mark_eV": -10.0, "upper_mark_eV": -2.6}, "Sn 5p": {"electrons_per_atom": 2.5, "centre_eV": -3.24, "lower_mark_eV": null, "upper_mark_eV": -0.5}, "As 4s": {"electrons_per_atom": 1.7, "centre_eV": -10.94, "lower_mark_eV": -12.7, "upper_mark_eV": -5.6}, "As 4p": {"electrons_per_atom": 3.5, "centre_eV": -3.37, "lower_mark_eV": -6.5, "upper_mark_eV": -0.8}}, "states_at_the_fermi_level_per_eV_per_atom": 0.58, "mean_states_per_eV_per_atom_in_ranges_from_the_fermi_level": {"−1.5 to 0 eV": 1.14, "−0.3 to 0 eV": 0.73, "0 to 0.3 eV": 0.4, "0 to 1.5 eV": 0.35}, "shares_at_the_fermi_level_percent": {"Co 3d": 38, "As 4p": 29, "Sn 5p": 25, "As 4s": 2, "Sn 5s": 2, "the rest": 4}, "states_at_the_fermi_level_per_eV_per_atom_of_its_element": {"Co 3d": 0.66, "Sn 5s": 0.028, "Sn 5p": 0.44, "As 4s": 0.028, "As 4p": 0.51}}, "structure": {"cell": {"a": 3.104, "b": 5.466, "c": 6.273}, "sites": [["Co", "2a", 0, 0.2093, 0], ["Sn", "2a", 0, 0.4378, 0.3634], ["As", "2a", 0, 0.056, 0.649]], "relaxed_in": "r²SCAN", "starting_structure": "a calculated one from the Alexandria database"}, "ground_state": {"method": "r²SCAN", "program": "our DFT code", "energy_above_hull_meV_per_atom": 86, "magnetic_order": "antiferromagnetic", "kind_of_order_is_decided_in_this_method": false}, "notes_on_the_results": {"notes": ["Part of Sn 5p lies far down, among the s bands, which pull its lower mark down to −9.1 eV, so that isn't given as a value.", "Within 1.5 eV of the Fermi level the density of states, per eV and atom and averaged over about 0.1 eV, is highest (2.12) at −1.40 eV. It stays above half of that from −1.83 to −0.88 eV, which reaches beyond those 1.5 eV. Within 1.5 eV of the Fermi level it is lowest (0.17) at +0.50 eV.", "The remaining notes are on the crystal's structure and ground state.", "Another structure of this formula, one from Alexandria in space group P2_1/c, lies 20 meV per atom below the crystal.", "The magnetic order is undecided, since the lowest states are too close to rank with confidence."]}, "run_times": {"this_property": ["Our DFT code, r²SCAN single point with density of states (6 atoms, 462 k-points, 2,772-point k-mesh for the density of states, spin-polarised): 2.4 min on 16 vCPUs (Intel Xeon)."]}}